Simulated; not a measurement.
{"film": "amorphous Ga–Zn oxide (Ga:Zn = 1:2)", "defect": "one added H", "method": "Plane-wave PAW DFT in VASP 6.6.1, with the potentials In_d, Ga_d_GW, Zn, O and H, at 450 eV, in a periodic amorphous cell of about 72 metal atoms, made self-consistent at the one k-point (¼, ¼, ¼). Each run begins with a rough one in PBEsol, which in a charged cell gives a BRMIX warning, as it starts from neutral atoms. Every run is a single point at a structure that r²SCAN relaxed in our DFT code, in a cell that a learned potential had quenched. A defect's structure is a minimum from a search about one site. It needn't be the lowest there, nor its charge the stable one. The cell has one defect for about 100 O, and a uniform background cancels any charge. Its O are matched to the perfect film's by the least movement, which also names any vacant site, and a distance from the defect is from the nearest of that site and its H. r²SCAN and LAK are meta-GGAs, and HSE06 is a screened hybrid. A shift is a core electron's binding energy, as XPS sees it, less its element's mean in the perfect cell. An initial-state shift has no hole, and is that of the depth of r²SCAN's 1s level, for the metals too. A shift with the hole comes from the cost in total energy of taking an electron from one atom's O 1s, In 3d, Ga 2p or Zn 2p shell and out of the cell, while the valence electrons relax, without spin, and the atoms and the other core electrons are held. That cost less the 1s level's depth is set against its mean over eight O, or two atoms of that metal, drawn at random from the perfect cell, and the difference is added to the initial-state shift. A defect's cell is aligned with the perfect one on the levels of the half of the atoms that lie furthest from the defect. The atoms described are any hydroxyl's O, the nearest metal to any H on metal and, where electrons are trapped, the nearby metal or pair of metals whose spheres gain most s electrons in r²SCAN. Beside an H, those must also match the metals that hold the electrons in our DFT code. If that leaves no O or no metal, the most changed one is added, which is that within 4 Å whose 1s level the defect moves most, up or down. In, Ga and Zn count as bonded to O within 2.65, 2.35 and 2.5 Å, and to H within 2.45, 2.2 and 2.25, and H to O within 1.3.", "film's_making": "The film is modelled by 7 cubic, periodic and stoichiometric cells of 156 atoms, with no surface and no hydrogen of their own. A learned potential cooled each from a melt, at 30 K/ps from 1,900 to 700 K, at no pressure. Most compositions were cooled more slowly, but those like this one then tend to crystallise. 1 more of this film's cells was dropped for beginning to crystallise. r²SCAN relaxed the cells to zero pressure, though a cube keeps a shear stress of about 1 GPa, and aged them: it put a vacancy (neutral, and +2) or a proton at each O, or a hydride beside each metal atom, relaxed, undid that and relaxed again, and kept any form that was over 0.04 eV lower with no O–O or metal–metal bond. A wider search can still find lower ones. A sputtered or ALD film isn't made so, and its structure may differ.", "known_errors": "An initial-state shift can have the wrong sign beside a defect: in our first 450 or so defects, r²SCAN's hole added 0.4 to 1.0 eV at a hydroxyl, and took 0.3 to 1.0 eV from a metal with trapped electrons, 0.2 ± 0.1 from a hydride's metal and 0.1 ± 0.2 from an O beside a vacancy. Beside a charged defect that was alone, with no free carriers, the shifts would be roughly 0.2 eV higher for each positive charge and lower for each negative one, which can be 100% of them, and that isn't added. The few drawn atoms leave the zero of the shifts with a hole unsure by about 0.04 eV, or 8% of a shift of 0.5 eV. In five defects' cells, a cutoff of 600 eV or four k-points moved r²SCAN's shifts by at most 0.01 eV, or 2% of their mean size. Between gases, such shifts were within about 5% of those of PySCF with all electrons, though each metal had only two or three gases. No larger cell was tried, and no second code has repeated a film.", "lab_check": "Against hydroxyls' measured O 1s shifts in eight crystalline hydroxides and oxyhydroxides, r²SCAN's were 14% (0.16 eV) off on average, mostly too small, which passes our bar of 25%. LAK's and HSE06's were 12% off. In amorphous InGaZnO₄, ZnGa₂O₄ and ZnAl₂O₄, seven separations of O 1s from a metal's line, less the same in that metal's own oxide, were 92% (0.23 eV) off in r²SCAN, which misses that bar, though the sources themselves scatter by 0.1 to 0.3 eV. The shifts of metal–metal bonds in GaSe and InSe had the right sign and were 33% too small, but are too few for a test. No shift at a vacancy or a hydride was checked.", "series": "XPS shifts: added H atoms in amorphous Ga–Zn oxide (Ga:Zn = 1:2)", "cell": {"name": "cell 2, site 95", "atoms_with_no_defect": "Ga24 Zn48 O84", "side_Å": 12.45, "film's_density_g/cm³": 5.14}, "charge": "+1", "hydrogen_is": "a hydroxyl", "atoms_within_4_Å_of_the_defect_or_described_below,_by_their_numbers_in_this_cell,_xyz_in_Å": "H 156: 0.00 0.00 0.00; O 95: 0.87 -0.30 -0.32; Ga 3: 2.10 -0.27 1.15; Zn 69: 0.50 -2.13 -1.23; O 89: -0.27 1.80 1.75; O 92: -1.97 1.54 -0.62; Zn 43: 1.83 1.52 -1.15; Ga 11: -0.79 2.67 0.23; O 149: 0.30 -2.20 1.83; O 72: -1.36 -2.55 -1.01; Zn 49: -2.98 0.44 0.63; O 154: 2.81 1.44 0.61; O 132: 0.83 3.09 -0.58; Zn 56: -1.55 -1.82 2.25; O 73: 1.68 0.08 2.89; O 123: -2.48 -0.15 2.39; O 98: -1.88 -0.16 -2.99; O 96: 1.13 -1.50 -3.02; Ga 18: -2.59 -1.55 -1.93; O 129: 1.31 1.49 -3.05; Ga 10: 1.05 1.79 3.04; O 83: 3.24 -1.65 0.95; Ga 0: -2.39 1.64 -2.55; Zn 41: -1.83 1.54 3.11; O 99: -3.76 -0.95 -0.61", "atoms": [{"line": "O 1s of atom 95", "is": "a hydroxyl's O", "neighbours_(and_how_many_O_each_metal_has)": "Ga at 1.92 Å (4 O), Zn at 2.08 Å (4 O), Zn at 2.22 Å (5 O); H at 0.970 Å", "from_the_defect_Å": 0.97, "in_the_perfect_film": "Ga at 1.81 Å (4 O), Zn at 1.90 Å (4 O), Zn at 1.95 Å (5 O)", "moved_from_there_Å": 0.06, "initial-state_shift_in_r²SCAN_eV": 1.59, "of_which_the_change_from_the_perfect_film_eV": 2.12, "shift_with_the_hole_eV": {"r²SCAN": 2.35, "LAK": 2.51, "HSE06": 2.43}}, {"line": "Ga 2p of atom 3", "is": "the most changed metal within 4 Å", "neighbours": "O at 1.79, 1.83, 1.92 and 1.93 Å; nearest metal Zn at 2.93 Å", "from_the_defect_Å": 2.41, "in_the_perfect_film": "O at 1.81, 1.82, 1.84 and 1.99 Å; nearest metal Zn at 2.79 Å", "moved_from_there_Å": 0.11, "initial-state_shift_in_r²SCAN_eV": 0.4, "of_which_the_change_from_the_perfect_film_eV": 0.66, "shift_with_the_hole_eV": {"r²SCAN": 0.42, "LAK": 0.47, "HSE06": 0.46}}], "other_atoms_within_4_Å": {"columns": "the atom (and its neighbours), its distance from the defect in Å, its initial-state shift in r²SCAN, and the change in that from the perfect film, in eV", "rows": ["Zn 69 (4 O) 2.51 0.53 0.47", "O 89 (Ga2Zn) 2.52 -0.01 0.20", "O 92 (Ga2Zn) 2.57 0.38 0.15", "Zn 43 (5 O) 2.64 0.32 0.52", "Ga 11 (4 O) 2.80 0.16 0.10", "O 149 (GaZn2) 2.87 0.04 0.09", "O 72 (GaZn2) 3.07 0.02 0.10", "Zn 49 (4 O) 3.08 0.36 0.08", "O 154 (GaZn3) 3.22 0.38 0.37", "O 132 (GaZn3) 3.25 0.21 0.04", "Zn 56 (4 O) 3.28 0.06 0.01", "O 73 (Ga2Zn) 3.35 0.19 0.24", "O 123 (Zn4) 3.44 0.11 0.02", "O 98 (Ga2Zn) 3.53 0.40 0.02", "O 96 (GaZn3) 3.55 0.43 0.19", "Ga 18 (4 O) 3.58 0.10 0.02", "O 129 (GaZn2) 3.64 -0.24 0.15", "Ga 10 (4 O) 3.69 0.35 0.16", "O 83 (GaZn2) 3.75 -0.19 0.25", "Ga 0 (5 O) 3.86 0.47 0.02", "Zn 41 (4 O) 3.92 0.11 0.06", "O 99 (Ga2Zn) 3.93 0.54 0.02"]}, "initial-state_shifts_in_r²SCAN_of_the_cell's_83_O_other_than_a_hydroxyl's": {"mean_change_from_the_perfect_film_of_the_13_within_4_Å_eV": 0.14, "greatest_eV": {"here": 1.07, "at_the_same_sites_in_the_perfect_film": 0.9}, "number_over_+0.8_eV": {"here": 3, "at_the_same_sites_in_the_perfect_film": 3}}, "rough_addition_to_the_shifts_beside_the_defect_if_it_were_alone,_with_no_background_or_free_carriers,_as_a_point_charge_in_the_film's_calculated_static_permittivity_eV": 0.25, "mean_seconds_for_one_hole_on_16_vCPUs,_with_the_last_two_starting_from_r²SCAN's_orbitals": {"the start in PBEsol": 173, "r²SCAN": 244, "LAK": 271, "HSE06": 1815}, "run_times": ["r²SCAN ground state, with core levels and field gradients, in VASP, 2 runs (156 to 157 atoms): 499 to 619 s each on 16 vCPUs (Intel Xeon).", "single points with a core hole in r²SCAN, then LAK, then HSE06, in VASP, 2 runs (157 atoms): 2,242 to 2,767 s each on 16 vCPUs (Intel Xeon).", "LAK ground state, with core levels and field gradients, in VASP (157 atoms): 800 s on 16 vCPUs (Intel Xeon).", "HSE06 ground state, with core levels and field gradients, in VASP (157 atoms): 2,315 s on 16 vCPUs (Intel Xeon)."]}